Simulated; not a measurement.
{"formula": "NiCo2AsO6", "space_group": "R3", "property": "orbital make-up of the electronic states", "method": {"name": "r²SCAN+U (U = 2.4 eV on Ni and 2.3 eV on Co), with Löwdin's projections of the states", "program": "our DFT code", "known_error": "In our tests on eleven compounds of Cr to Ni, VASP's U, which acts on other orbitals than our DFT code's, gave the d states 1 to 9 points more of the valence edge, in one made the lowest empty state another band's, and moved the d states' centre up by up to 0.4 eV and the anion's p down by up to 0.6 in the five where those were compared, while another choice of orbitals often changes a share by 10 to 60% of itself."}, "notes": ["Our DFT code projects the states on free atoms' orbitals, made orthogonal by Löwdin's method, and our own script averages over energy, so counts and shares are approximate.", "A shell's centre is the mean energy of the middle 80% of its filled states, over all its element's atoms, and its marks are the means around their 10% and 90% points. Its count includes its share of the bonds, so a formally empty shell has one too.", "What a shell has below the lowest energy that is counted, as in the 2s bands of N, O and F, is left out, so its count can be short.", "Energies are from the valence-band top, and states are counted down to −12 eV, or −17 for As 4s. A shell may have gaps between its marks, so its centre is a mean and needn't be a level. Weight in a distant band can pull a mark far out, and the centre too.", "The U lowers the filled states of the shell that it acts on and raises the empty ones, so these figures depend on its size.", "The shares of the highest filled and the lowest empty state are means over any states that are degenerate with them. Those within 0.3 eV can differ, since a flatter band nearby can outweigh that state.", "The rest of the states lies in shells that aren't named, such as most elements' outer s, or in no orbital, as between the atoms. Most metals' empty p shells aren't projected on, so their neighbours' counts and shares take in part of that weight.", "The remaining notes are on the crystal's structure and ground state.", "In our tests on oxides, the gap in r²SCAN with a U missed measured ones by 0.5 eV on average, and was about as often too wide as too narrow.", "r²SCAN+U can choose the wrong magnetic order, or give one to a crystal that really has none."], "caution": "The crystal's structure or ground state is in some doubt; see the notes after the results.", "structure": {"cell": {"a": 4.903, "c": 13.697}, "sites": [["Ni", "3a", 0, 0, 0], ["Co", "3a", 0, 0, 0.1985], ["Co", "3a", 0, 0, 0.721], ["As", "3a", 0, 0, 0.5173], ["O", "9b", 0.006, 0.375, 0.7815], ["O", "9b", 0.0401, 0.6813, 0.2666]], "relaxed_in": "r²SCAN+U (U = 2.4 eV on Ni and 2.3 eV on Co)", "starting_structure": "a calculated one from the Alexandria database"}, "values": {"filled_shells": {"Ni 3d": {"electrons_per_atom": 8.2, "centre_eV": -2.94, "lower_mark_eV": -5.5, "upper_mark_eV": -1.2}, "Co 3d": {"electrons_per_atom": 7.2, "centre_eV": -2.36, "lower_mark_eV": -5.3, "upper_mark_eV": -0.3}, "As 4s": {"electrons_per_atom": 0.7, "centre_eV": -9.91, "lower_mark_eV": -10.5, "upper_mark_eV": -5.2}, "As 4p": {"electrons_per_atom": 1.1, "centre_eV": -6.24, "lower_mark_eV": -7.2, "upper_mark_eV": -2.8}, "O 2p": {"electrons_per_atom": 5.1, "centre_eV": -3.64, "lower_mark_eV": -6.9, "upper_mark_eV": -0.9}}, "shares_within_0.3_eV_of_the_valence_band_top_percent": {"Co 3d": 53, "O 2p": 41, "Ni 3d": 4, "the rest": 1}, "shares_within_0.3_eV_of_the_conduction_band_bottom_percent": {"Co 3d": 67, "O 2p": 22, "Ni 3d": 3, "As 4p": 1, "As 4s": 1, "the rest": 6}, "shares_of_the_highest_filled_state_percent": {"O 2p": 52, "Co 3d": 43, "Ni 3d": 4, "the rest": 1}, "shares_of_the_lowest_empty_state_percent": {"Co 3d": 69, "O 2p": 19, "Ni 3d": 2, "As 4p": 2, "As 4s": 1, "the rest": 7}}, "ground_state": {"method": "r²SCAN+U", "program": "our DFT code", "energy_above_hull_meV_per_atom": 41, "magnetic_order": "antiferromagnetic"}, "notes_on_the_results": {"notes": ["The remaining notes are on the crystal's structure and ground state.", "The electrons with a U may settle in several states, and this is the lowest that a search found in this cell."]}, "run_times": {"this_property": ["Our DFT code, r²SCAN+U single point with density of states (20 atoms, 6×6×6 k-mesh, 13×13×13 k-mesh for the density of states, spin-polarised): 3.5 min on 16 vCPUs (AMD EPYC)."]}}